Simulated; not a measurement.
{"formula": "RbHI", "space_group": "C2/m", "property": "refractive index and optical absorption", "method": {"name": "r²SCAN+rVV10 by independent particles, moved to HSE06's gap, without excitons, local fields, phonons or spin–orbit coupling", "program": "dft", "known_error": "In our tests on 54 crystals with direct gaps over 1.2 eV, it missed the refractive index measured below the gap by 3% on average, while Abbe numbers were about a quarter too high, and absorption near the edge was often only half the measured."}, "notes": ["If p, d or f levels of I form a band edge, spin–orbit coupling mixes them, which can shrink the spread between polarisations.", "The onsets rest on HSE06's gap, which is too narrow in such halides, and leave out excitons, which lower a real edge and so take back part of that error. In our tests on five, that gap lay from 1.5 eV under the measured edge of absorption to 0.3 above it.", "The remaining notes are on the crystal's structure and ground state.", "The gap in r²SCAN+rVV10 is typically 20 to 30% too narrow, by our tests.", "With spin–orbit coupling a gap in r²SCAN+rVV10 is usually too narrow, so it needn't be nearer the real one than the gap without."], "caution": "Some of these results are doubtful; see the notes after them.", "structure": {"cell": {"a": 9.024, "b": 6.983, "c": 7.295, "beta": 93.57}, "sites": [["Rb", "4i", 0.2097, 0, 0.2538], ["H", "4i", 0.4728, 0, 0.5369], ["I", "4i", 0.1902, 0, 0.7558]], "relaxed_in": "r²SCAN+rVV10", "starting_structure": "a calculated one from the Alexandria database"}, "values": {"refractive_index_at_long_wavelengths": 1.63, "electronic_permittivity": 2.65, "refractive_index_at_589_nm": 1.66, "refractive_index_at_589_nm_by_polarisation": {"at 41° from a": 1.65, "along b": 1.65, "at 37° from c": 1.68}, "birefringence_at_long_wavelengths": 0.032, "birefringence_at_589_nm": 0.034, "abbe_number": 28, "onset_of_direct_absorption_at_1_per_μm_eV": 5.29, "onset_above_band_gap_eV": 0.03, "onset_of_direct_absorption_at_10_per_μm_eV": 5.57, "direct_absorption_at_589_nm_per_μm": 0, "efficiency_of_an_ideal_solar_cell_0.5_μm_thick_by_direct_absorption_percent": 0.0}, "ground_state": {"method": "r²SCAN+rVV10", "program": "dft", "energy_above_hull_meV_per_atom": 43, "magnetic_order": "none"}, "notes_on_the_results": {"notes": ["Every transition is moved up by 0.54 eV, which makes the least direct gap 5.26 eV, as in HSE06. That is also its band gap.", "The transition across r²SCAN+rVV10's least direct gap, at Γ, is allowed: its Kane energy 2|p|²/m is 2.13 eV, as a mean over polarisations.", "Some polarisation reaches 1 per μm at 5.26 eV, and at 5.49 eV all of them do, a spread of 0.23 eV. The first polarisation lies at 25° from c and the last at 23° from a, 89° apart.", "Up to 12 eV, the mean ε₂, smoothed by 0.1 eV, has a peak of 4.1 at 7.2 eV.", "Spin–orbit coupling, which is left out, narrows the least direct gap by 0.26 eV, and may move the onsets by as much."]}, "run_times": {"this_property": ["HSE06 single point with band energies (6 atoms, 30 k-points, bands at 5 k-points): 16 s on 16 vCPUs (Intel Xeon).", "r²SCAN+rVV10 single point with independent-particle optics (6 atoms, 72 k-points, 36-point k-mesh for the optics, 67 bands, k·p interpolation between the k-points): 42 s on 4 vCPUs (Intel Xeon).", "r²SCAN+rVV10 single point with independent-particle optics (6 atoms, 72 k-points, 1 k-point for the optics, 21 empty bands): 25 s on 4 vCPUs (Intel Xeon).", "Together these used 8.7 vCPU-minutes."]}}